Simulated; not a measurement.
{"formula": "TeO3", "space_group": "R-3c", "property": "point defect", "of": {"defect": "Ni on Te's site"}, "method": {"name": "HSE06 supercell at one k-point, with the atoms held where r²SCAN left them after a search in PBEsol, and corrected for its size, with a higher spin's energy counted from its closed shell's by a second code", "program": "VASP 6.6.1, with our DFT code for the band gap and the permittivities, our DFT code for the energy of a higher spin against its closed shell, and pydefect 0.10.1 for the correction", "known_error": "Twelve levels of V to Ni in five semiconductors, none an oxide or halide, lay 0.2 eV too near the valence band on average and up to 0.75. None of those checks against measurement had a state whose energy was counted from its closed shell's by a second code, as one is here."}, "notes": ["Charges from +4 to −4 were calculated, in a supercell of 64 atoms whose images lie 9.9 Å apart. There, at one mean-value k-point, away from Γ, VASP relaxed 38 defect structures with PBEsol, and then, with r²SCAN, the best at each charge that the defect held. A relaxation stops, often at its first step in the second functional, once it is predicted to gain under 4 meV more in the first or 8 meV in the second, and that gain is counted. One that runs out of steps may have up to 50 meV left. The size correction (after Kumagai and Oba) uses a static permittivity of 11.6 to 14.7 by axis.", "Only the nearest neighbours are listed, so longer bonds may be left out.", "The remaining notes are on the crystal's structure and ground state.", "The gap in r²SCAN is typically 20 to 30% too narrow, by our tests."], "caution": "Some of these results are doubtful; see the notes after them.", "values": {"host_band_gap_eV": 2.93, "stable_charges": null, "transition_levels": [{"charges": "+4/+3", "above_valence_band_eV": 0.29, "below_conduction_band_eV": 2.64}, {"charges": "+3/-1", "above_valence_band_eV": 1.14, "below_conduction_band_eV": 1.79}, {"charges": "-1/-2", "above_valence_band_eV": 1.53, "below_conduction_band_eV": 1.4}]}, "structure": {"cell": {"a": 4.945, "c": 13.079}, "sites": [["Te", "6b", 0, 0, 0], ["O", "18e", 0.3644, 0, 0.25]], "relaxed_in": "r²SCAN", "starting_structure": "a measured one from the Crystallography Open Database"}, "ground_state": {"method": "r²SCAN", "program": "our DFT code", "energy_above_hull_meV_per_atom": 0, "magnetic_order": "none"}, "notes_on_the_results": {"notes": ["VASP then ran HSE06 on eight of the defect's structures and on the perfect cell, with the atoms held. Those are the states that were stable in r²SCAN or might become so, and the hybrid hasn't tested any other charge. The valence-band top is the perfect cell's highest level, moved by r²SCAN's step from its k-point to the true top, and the gap of 2.9 eV is HSE06's by our DFT code. These values leave out spin–orbit coupling, which hardly changes the ground state's gap.", "The level (+4/+3) lies 0.29 eV above the valence-band top and 2.64 eV below the conduction-band bottom. (+3/−1) lies 1.14 eV above the valence-band top and 1.79 eV below the conduction-band bottom. It takes more than one electron at once (negative U), and there the charge +2 lies 0.75 eV higher, +1 lies 0.32 eV higher and 0 lies 0.28 eV higher. (−1/−2) lies 1.53 eV above the valence-band top and 1.40 eV below the conduction-band bottom.", "At a charge of −2, it has 6 O at 1.88 Å, where Te had 6 O at 1.92 Å. At a charge of −1, with one unpaired electron and 72% of the atoms' spin on one O, it has 6 O at 1.84 to 1.90 Å, where Te had 6 O at 1.92 Å. At a charge of +3, with three unpaired electrons and 84% of the atoms' spin on four O, it has 6 O at 1.77 to 1.91 Å, where Te had 6 O at 1.92 Å, and lies 0.4 Å off the site, and one O atom has moved 0.9 Å off its site. At a charge of +4, with four unpaired electrons and 82% of the atoms' spin on five O, it has 6 O at 1.77 to 1.92 Å, where Te had 6 O at 1.92 Å, and lies 0.4 Å off the site, and one O atom has moved 0.9 Å off its site.", "Where a closed shell's last filled and first empty orbitals lay close in energy and were at least partly localised, our DFT code relaxed it in r²SCAN both without spin and as a triplet. For the charge of +4, where they lay 0.02 eV apart, the triplet was then relaxed in VASP too, and there it lies 1.13 eV lower than the closed shell, and so takes its place. The same test on that triplet gave a quintet, which was then relaxed in VASP too, and there it lies 0.01 eV lower than the triplet. So the spin at +4 is unsure in r²SCAN. Our DFT code then ran HSE06 on both spins, each held at its own structure in r²SCAN. The higher spin's energy is VASP's for the closed shell plus our DFT code's difference, and its atoms' spins are our DFT code's, by Hirshfeld's partition. In HSE06 the triplet at +4 is 3.15 eV lower than the closed shell. In HSE06 the quintet at +4 is 3.16 eV lower than the closed shell, and takes its place. No state with opposed spins and no net moment was sought.", "At a charge of +3, HSE06 leaves a force of 2.4 eV/Å, net of any in the perfect cell, on an atom, so that state might gain up to some tenths of an eV by relaxing.", "Where Ni has a partly filled d or f shell, its levels are less sure, since its structures and spins are r²SCAN's, and a hybrid too can misplace such a shell. That near the valence-band top, and at so high a charge, (+4/+3) may not lie in the gap at all, given the error of the correction for the cell's size.", "In the study in r²SCAN, the last hole at a charge of +4 is bound hardly more deeply, if at all, than one that traps itself in the perfect crystal, which gains 0.48 eV with its self-interaction avoided. So it may belong or pass to the host, and that charge may not be stable. HSE06 often makes so wide a gap too narrow, by a few tenths of an eV or, in the widest, by over 2 eV, so levels may lie further from one edge or both than is given, and one just inside the true gap may be missed.", "With two or more holes, this defect may have a lower structure than the search found, since two O atoms can then bond, and not every pair was tried. So the values that this is likeliest to change aren't given, and the others are for the structures that were found."]}, "run_times": {"this_property": ["Our DFT code, r²SCAN single point (8 atoms, 100 k-points): 5 s on 4 vCPUs (AMD EPYC).", "Our DFT code, HSE06 single point with band energies (8 atoms, 100 k-points, bands at 2 k-points): 22 s on 16 vCPUs (AMD EPYC).", "Our DFT code, r²SCAN single point with band energies (8 atoms, 6×6×6 k-mesh, bands at 4 k-points): 5 s on 4 vCPUs (AMD EPYC).", "Our DFT code, r²SCAN DFPT Γ-point phonons, permittivity and Born charges with their ground state (8 atoms, 196 k-points, 196-point k-mesh for the density and further k-points of its own for the field's response): 22 s on 16 vCPUs (AMD EPYC).", "pydefect, finite-size charge corrections, 69 runs: 2 to 4 s each on 4 vCPUs, summing to 2.6 min.", "Our DFT code, r²SCAN relaxation of a supercell's atoms, to compare its spins, 4 runs (64 atoms, 1 k-point): from 59 s (4 steps) to 3.6 min (spin-polarised, 6 steps) on 4 vCPUs (Intel Xeon), summing to 10 min.", "Our DFT code, HSE06 single point of a supercell, to compare its spins, 3 runs (64 atoms, 1 k-point): from 2.7 min to 4.8 min (spin-polarised) on 4 vCPUs (Intel Xeon), summing to 11 min.", "Its runs, timed or not, include those on the perfect crystal, and the semilocal search for the defect's structures."]}}